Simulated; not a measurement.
{"formula": "GdB2", "space_group": "P6/mmm", "property": "Mössbauer parameters", "of": {"nucleus": "155Gd"}, "method": {"name": "r²SCAN", "program": "dft", "known_error": "In our tests its isomer shifts missed 17 measured ones by 0.02 mm/s on average, of a range of 0.7."}, "notes": ["The parameters are for atoms at rest. Velocities are for the γ ray of 86.5 keV. The coupling is eQVzz, for the ground level's tabulated quadrupole moment Q of +1270 mb (Stone, IAEA, INDC(NDS)-0833, 2021).", "The isomer shift is against a source in SmPd₃, from the density at the nucleus by a straight line that is fitted to the measured shifts of 17 sites. Thirteen of those sites are in closely related silicides, and none is in an oxide. In our tests on three metals, Vzz was 0.4 to 1.6 times the measured one.", "Spin–orbit coupling is left out, which can move the gradients at and beside Gd. In our tests it moved some heavy elements' by next to nothing, and Bi's in Bi₂Se₃ by over half.", "The gradients are those of the magnetic state, whose order, uneven filling of the orbitals or slight distortion can give a site a gradient or an asymmetry that the structure's symmetry forbids.", "The remaining notes are on the crystal's structure and ground state.", "The measured crystal that matches it was made under high pressure, and may be only metastable at normal pressure.", "r²SCAN can choose the wrong magnetic order in a metal."], "structure": {"cell": {"a": 3.296, "c": 3.966}, "sites": [["Gd", "1a", 0, 0, 0], ["B", "2d", "1/3", "2/3", 0.5]], "relaxed_in": "r²SCAN", "starting_structure": "a measured one from the Crystallography Open Database"}, "values": {"sites": {"Gd": {"isomer_shift_mm_per_s": 0.34, "quadrupole_coupling_mm_per_s": -3.34, "Vzz_1e21_V_per_m2": -7.59, "asymmetry": 0, "Vzz_axis": "along c"}}}, "ground_state": {"method": "r²SCAN", "program": "dft", "energy_above_hull_meV_per_atom": 64, "magnetic_order": "ferromagnetic"}, "notes_on_the_results": {"notes": ["No hyperfine field is given, since in our tests at Eu and Gd its contact part was 3 to 8 times the whole measured field."]}, "run_times": {"this_property": ["r²SCAN single point with electric field gradients (3 atoms, 32,368 k-points, spin-polarised): 28 s on 16 vCPUs (AMD EPYC).", "r²SCAN single point with electric field gradients (3 atoms, 13,125 k-points, spin-polarised): 41 s on 4 vCPUs (AMD EPYC).", "Together these used 10 vCPU-minutes."]}}